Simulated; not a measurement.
{"formula": "La3Ni4In4", "space_group": "Immm", "property": "relaxed structure and formation energy", "method": {"name": "r²SCAN", "program": "dft", "known_error": "On alloys and other crystals with few anions or none in our tests, it missed measured formation enthalpies by 0.05 eV per atom and volumes by 1.5% on average. Its competing phases and elements may have used any of our builds. Put on one zero, their energies agreed within 0.13 meV per atom in nine of ten, but about one magnetic run in fifty ended in another state."}, "notes": ["A learned potential took the relaxation's first steps, and DFT finished it. No distortion of lower symmetry was looked for, except any that an order of spins or orbitals brings, so the crystal may be unstable against one.", "The hull is built from a list of measured and predicted phases of these elements, in the same method. Most of those were relaxed by a learned potential and then loosely by DFT, which in a few left the potential's cell as it was.", "In our tests the cohesive energies of 22 transition metals missed by 0.4 eV per atom on average, and a compound carries its elements' errors in proportion.", "The states at the Fermi level are averaged over about 0.1 eV.", "A label such as La1 counts that element's sites, in the structure's order.", "The formation energy is relative to double hcp La, ferromagnetic fcc Ni and tetragonal In.", "Our list of phases has no other structure of this formula, so none was compared."], "values": {"formation_energy_eV_per_atom": -0.429, "energy_above_hull_meV_per_atom": 72, "cohesive_energy_eV_per_atom": 4.06, "band_gap_eV": 0.0, "states_at_fermi_level_per_eV_per_atom": 0.55, "unenhanced_sommerfeld_coefficient_mJ_per_K2_per_mol_of_atoms": 1.29, "density_g_per_cm3": 7.88, "volume_Å3_per_atom": 21.28, "magnetic_order": "none", "dimensions_of_bonding": 3, "is_polar": false, "nearest_neighbours_Å": {"Ni–In": 2.67, "La–Ni": 3.06}, "neighbours": {"La1": "6 Ni (4 at 3.16 and 2 at 3.29 Å) and 8 In at 3.59 Å", "La2": "6 Ni (4 at 3.06 and 2 at 3.08 Å), 6 In (4 at 3.28 and 2 at 3.40 Å) and 1 La at 3.34 Å", "Ni1": "2 In at 2.67 Å (141° apart), 1 Ni at 3.03 Å and 6 La (4 at 3.06 and 2 at 3.16 Å)", "Ni2": "6 In (4 at 2.67 and 2 at 2.79 Å) and 3 La (2 at 3.08 and 1 at 3.29 Å)", "In": "4 Ni (3 at 2.67 and 1 at 2.79 Å), 3 In (1 at 3.01 and 2 at 3.15 Å) and 5 La (2 at 3.28, 1 at 3.40 and 2 at 3.59 Å)"}, "lowest_mixture_of_other_formulas": [{"formula": "LaNiIn", "space_group": "C2/m", "share_of_atoms": 0.545, "formation_energy_eV_per_atom": -0.543, "structure_is_from": "OQMD"}, {"formula": "LaNi2In2", "space_group": "C2/m", "share_of_atoms": 0.455, "formation_energy_eV_per_atom": -0.449, "structure_is_from": "Alexandria"}], "energy_above_that_mixture_meV_per_atom": 72}, "structure": {"cell": {"a": 4.145, "b": 7.804, "c": 14.475}, "sites": [["La", "2a", 0, 0, 0], ["La", "4j", 0.5, 0, 0.3847], ["Ni", "4h", 0, 0.194, 0.5], ["Ni", "4i", 0, 0, 0.227], ["In", "8l", 0, 0.3071, 0.3261]], "relaxed_in": "r²SCAN", "before_relaxation": {"source": "a guess, made by putting other elements into a known structure and scaling its cell", "space_group": "Immm", "cell": {"a": 4.055, "b": 7.87, "c": 15.054}, "sites": [["La", "2a", 0, 0, 0], ["La", "4j", 0.5, 0, 0.3849], ["Ni", "4h", 0, 0.2096, 0.5], ["Ni", "4i", 0, 0, 0.2318], ["In", "8l", 0, 0.3046, 0.3267]]}}, "notes_on_the_results": {"notes": ["No lower state came from starting with parallel or opposed spins."]}, "run_times": {"relaxation_and_ground_state": ["The learned potential PET-OMat, first guess at the structure, which DFT may not use (11 atoms): 10 s on 4 vCPUs (AMD EPYC).", "r²SCAN single point, 7 runs (11 atoms): from 16 s (135 k-points, light settings) to 65 s (135 k-points, spin-polarised, light settings) on 4 vCPUs (Intel Xeon), summing to 3.8 min.", "r²SCAN single point, 5 runs: from 14 s to 23 s (both of those: 22 atoms, 72 k-points, spin-polarised, light settings) on 16 vCPUs, summing to 90 s.", "r²SCAN relaxation (11 atoms, 192 k-points, 7 steps): 19 s on 16 vCPUs (AMD EPYC).", "r²SCAN single point with band energies (11 atoms, 192 k-points, bands at 171 k-points): 29 s on 16 vCPUs (Intel Xeon).", "Together these used 53 vCPU-minutes."]}}